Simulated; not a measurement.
{"formula": "C21H13CdNO4", "space_group": "P-1", "property": "surface energy and band edges", "of": {"face": "(1 0 0)", "terminations": ["H (out of OH), with H at 0.24 Å, half a plane of C at 0.34 Å, CH at 0.52 Å, half a plane of C at 0.65 Å, N (out of CNH) at 0.94 Å, C at 1.10 Å, CH at 1.26 Å, C at 1.40 Å, CdC (out of CdC2) at 1.66 Å, COH (out of C2OH) at 1.82 Å, CH2 (out of COH2) at 1.99 Å, C2H2 (out of C2H3) at 2.39 Å, C2O (out of C2OH) at 2.70 Å and C2H at 3.23 Å beneath it as cut", "H (out of C2OH), with H (out of C2H3) at 0.29 Å, O (out of COH2) at 0.67 Å, C (out of C2OH) at 0.98 Å, C (out of CdC2) at 1.15 Å, CH (out of CNH) at 1.82 Å, half a plane of C at 2.10 Å, half a plane of C at 2.44 Å, C at 2.64 Å, O (out of OH) at 2.83 Å and OH at 3.21 Å beneath it as cut"]}, "method": {"name": "r²SCAN+rVV10 on a slab", "program": "dft"}, "notes": ["The cut isn't flat, but goes round some atoms.", "The cut breaks 2.7 Cd–O (2.29 to 2.51 Å) bonds per nm², for the two new faces together.", "The slab's two sides differ, so its energy and stress are their means, and any pair of numbers is in the order of the terminations.", "The slab is bare and stoichiometric. A learned potential (PET-OMat) chose its cut.", "The remaining notes are on the crystal's structure and ground state.", "The gap in r²SCAN+rVV10 is typically 20 to 30% too narrow, by our tests."], "caution": "Some of these results are doubtful; see the notes after them.", "structure": {"cell": {"a": 7.675, "b": 10.469, "c": 11.573, "alpha": 111.43, "beta": 94.89, "gamma": 106.32}, "sites": [["N", "2i", 0.1622, 0.3448, 0.1148], ["H", "2i", 0.0319, 0.327, 0.3797], ["H", "2i", 0.0654, 0.4766, 0.2534], ["H", "2i", 0.1093, 0.0973, 0.2994], ["H", "2i", 0.1701, 0.2544, 0.718], ["H", "2i", 0.209, 0.9236, 0.1279], ["H", "2i", 0.2861, 0.2551, 0.9052], ["H", "2i", 0.317, 0.8608, 0.9281], ["H", "2i", 0.3002, 0.7251, 0.7247], ["H", "2i", 0.3776, 0.1502, 0.5907], ["H", "2i", 0.3605, 0.0296, 0.8175], ["H", "2i", 0.3636, 0.7241, 0.517], ["H", "2i", 0.4176, 0.9618, 0.3989], ["H", "2i", 0.4781, 0.6183, 0.3228], ["Cd", "2i", 0.2576, 0.5198, 0.0392], ["C", "2i", 0.0509, 0.1654, 0.6512], ["C", "2i", 0.0786, 0.0581, 0.5446], ["C", "2i", 0.079, 0.2915, 0.2914], ["C", "2i", 0.0998, 0.3773, 0.221], ["C", "2i", 0.1224, 0.1662, 0.2476], ["C", "2i", 0.126, 0.8418, 0.33], ["C", "2i", 0.1586, 0.7267, 0.2201], ["C", "2i", 0.1841, 0.1254, 0.1325], ["C", "2i", 0.2039, 0.2193, 0.0676], ["C", "2i", 0.2263, 0.9959, 0.0793], ["C", "2i", 0.2584, 0.0627, 0.5225], ["C", "2i", 0.281, 0.9579, 0.4177], ["C", "2i", 0.2683, 0.1823, 0.9534], ["C", "2i", 0.2868, 0.9613, 0.9673], ["C", "2i", 0.309, 0.0559, 0.9047], ["C", "2i", 0.3678, 0.5508, 0.8345], ["C", "2i", 0.3615, 0.6497, 0.6665], ["C", "2i", 0.3968, 0.6489, 0.5522], ["C", "2i", 0.4067, 0.5516, 0.7113], ["C", "2i", 0.4778, 0.5499, 0.4777], ["C", "2i", 0.4853, 0.4542, 0.6403], ["O", "2i", 0.0245, 0.6323, 0.1317], ["O", "2i", 0.2824, 0.6302, 0.8955], ["O", "2i", 0.324, 0.7265, 0.2213], ["O", "2i", 0.4181, 0.4647, 0.8739]], "relaxed_in": "r²SCAN+rVV10", "starting_structure": "a measured one from the Crystallography Open Database", "slab": {"atoms": 240, "thickness_A": 21.6, "surface_cell": {"a": 10.47, "b": 11.57, "gamma": 111.4}}}, "values": {"mean_surface_energy_J_per_m2": null, "ionisation_energy_eV": null, "electron_affinity_eV": null}, "ground_state": {"method": "r²SCAN+rVV10", "program": "dft", "energy_above_hull_meV_per_atom": 168, "magnetic_order": "none"}, "notes_on_the_results": {"notes": ["As cut, the slab has an electric field inside, from a polar cut or from charge that passes between its sides, and it wasn't relaxed. Another termination of this face needn't have one. Such a field tilts a slab's levels, and makes its energy depend on its thickness. So its figures are unreliable, and none is given as a value."], "on_the_method": {"known_error": "None applies, since it gives no value."}}, "run_times": {"this_property": ["The learned potential PET-OMat, first guess at the structure, which DFT may not use (80 atoms): 76 s on 4 vCPUs (AMD EPYC).", "The learned potential PET-OMat, screening and relaxations of candidate slabs, 8 runs: from 9 s (at most 128 atoms) to 13 min (at most 200 atoms, 7 faces) on 16 vCPUs, summing to 41 min.", "r²SCAN+rVV10 relaxation in a fixed cell, 4 runs (4 k-points, cell with vacuum): from 83 s (160 atoms, 15 steps) to 11 min (240 atoms, 27 steps) on 16 vCPUs, summing to 19 min.", "r²SCAN+rVV10 single point, 25 runs: from 10 s (80 atoms, 16 k-points) to 21 min (240 atoms, 30 k-points, cell with vacuum) on 16 vCPUs, summing to 2.2 h.", "r²SCAN+rVV10 single point with band energies, 4 runs: from 18 s (80 atoms, 12 k-points, bands at 1 k-point) to 3.1 min (240 atoms, 4 k-points, bands at 14 k-points, cell with vacuum) on 16 vCPUs (Intel Xeon), summing to 6.4 min.", "HSE06 single point with band energies (80 atoms, 12 k-points, bands at 3 k-points): 2.2 min on 32 vCPUs (Intel Xeon).", "HSE06 single point, 2 runs (160 atoms, 4 k-points, cell with vacuum): 2.9 to 5.5 min each on 16 vCPUs.", "Together these used 56 vCPU-hours.", "These runs were for 8 cuts of its faces together."]}}